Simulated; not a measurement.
{"material": "amorphous SiO₂/largely crystalline HfO₂ with an oxide layer of 75% Mg and 25% Ge", "family": "dipole layers between amorphous silica and largely crystalline hafnia", "design": {"dopant": "Ge", "codopant": "Mg", "share": 75}, "added_cations_1e14_per_cm2": {"Ge": 1.81, "Mg": 5.44}, "method": "Learned potentials made this structure. NEP89 quenched the two films, and PET-MAD relaxed them, and then, with every mass set to 25 u, melted the middle of the stack at 5000 K, held it at 3200 K for 4.5 ps, cooled it to 1400 K in 9 ps and then to 100 K, and relaxed it. r²SCAN at 500 eV (PAW, Γ point, dipole correction) then relaxed it for up to 12 steps, towards 0.12 eV/Å. Atoms tagged 0 stayed where the potentials put them, and those tagged 2 moved as one body. The undoped stacks' and crystalline oxides' values were calculated beforehand in the DFT code, with the same PAW files. A threshold shift is the vacuum step of a blank, which is the same stack with a layer of HfO₂, less this stack's.", "check_against_measurements": "This method missed its check: for six elements, differences between mean shifts were 0.32 V off, where 0.25 was allowed and predicting no change gives 0.44. That supports a large change's direction, and not its size. The other quantities are unchecked. No measured shift was compared for Ge.", "limits": "There is no silicon channel, gate metal or fixed charge, and the layer was put at the interface by hand. The potentials have no explicit long-range electrostatics. PET-MAD's energies favour large dipoles more than r²SCAN's do, so it probably exaggerates differences between layers. The slab's free faces can set its gap. The melt's height is fixed by an assumed volume for each oxide, which the added thickness mostly repeats.", "note": "This is one small glass. Its step scatters from glass to glass by 0.6 to 1.2 V, depending on the layer, so only the mean of many is a prediction. A state's shares are as the DFT code divides it among the atoms, and another division would give other shares.", "zero_of_the_shifts": "The blank only adds HfO₂ to HfO₂, which should shift nothing, yet its vacuum step lies 0.26 ± 0.05 V from that of the stack with no layer, for an unknown cause. So the zero of these shifts is unsure by about that much, and those from the blank were mostly more negative than the measured ones.", "threshold_shift_of_all_cells_V": {"mean": -0.305, "standard_error": 0.086, "cells": 127, "mean_from_the_stack_with_no_layer": -0.042}, "r2SCAN": {"vacuum_step_hafnia_less_silica_eV": 0.151, "slab_gap_eV": 2.894, "highest_filled_state_shares": {"O": 0.95, "Si": 0.0, "Hf": 0.05, "Mg": 0.0, "Ge": 0.0}, "lowest_empty_state_shares": {"O": 0.53, "Si": 0.47, "Hf": 0.0, "Mg": 0.0, "Ge": 0.0}, "threshold_shift_V": -1.828, "largest_force_left_eV_per_angstrom": 0.095, "dopants": {"Ge": {"effective_coordination_number": 4.31, "oxygen_bond_angstrom": 1.794, "share_of_its_oxygens_on_Si": 0.11, "share_of_its_oxygens_on_Hf": 0.89}, "Mg": {"effective_coordination_number": 4.48, "oxygen_bond_angstrom": 2.015, "share_of_its_oxygens_on_Si": 0.3, "share_of_its_oxygens_on_Hf": 0.78}}, "Si_O_Si_bridges": 41, "oxygens_on_one_Si": 13, "O_O_bonds": 0}, "structure_from_the_learned_potentials": {"cell_angstrom": [10.5, 10.5, 28.0], "elements": "O O O O Si O O Si Si Si O O Si O O O O Si Si O O O O O Si Si O Si O O O O O Si Si Si O Si Si Si Si O O O O O O Si O O O O O O O O O O Si Si Si O O Si O O Si O O O Si O O O Hf O O Hf O O O Hf O O Hf O Hf Hf O O O O Hf Hf Hf O O O Hf Hf O O O O O O O Hf Hf Hf Hf O O Hf Hf O O O O Hf O O Hf Hf O Hf O Hf O O O Hf O O O O O O Hf O O O O O Mg Ge O Mg O O Mg O O O O O Mg Mg Mg Ge O O", "tags": "010010111110011101101110100110101000000001110010011010100001000001101110212112121222212221121112211222222211111112221111121121121212121222221211111111111111111111", "positions_angstrom": [[6.782, 2.084, 7.4], [0.344, 8.772, 12.801], [2.41, 1.189, 8.198], [6.141, 0.869, 5.161], [2.766, 0.715, 14.418], [6.708, 7.78, 6.429], [5.732, 7.625, 11.669], [9.221, 2.589, 10.93], [10.499, 5.05, 9.684], [6.825, 8.751, 11.895], [2.061, 4.33, 12.721], [4.824, 8.987, 5.282], [7.979, 6.825, 6.847], [1.601, 6.645, 14.094], [5.185, 5.879, 9.741], [1.314, 5.52, 10.496], [10.348, 5.186, 8.083], [2.384, 0.276, 9.663], [8.592, 7.39, 9.73], [9.706, 1.882, 7.803], [9.885, 2.864, 12.41], [7.559, 8.939, 13.299], [9.362, 6.161, 10.301], [5.014, 4.557, 7.598], [5.184, 0.878, 10.956], [10.426, 5.354, 6.467], [1.465, 5.712, 6.015], [1.961, 5.101, 14.196], [2.232, 9.252, 9.139], [2.702, 5.34, 8.293], [10.172, 3.546, 9.994], [10.083, 3.88, 5.911], [7.733, 3.06, 10.932], [9.359, 0.531, 8.637], [7.016, 2.098, 5.788], [4.957, 0.007, 5.889], [5.346, 5.989, 5.339], [6.513, 0.741, 8.258], [1.21, 9.049, 7.921], [5.143, 7.518, 5.949], [9.977, 2.309, 6.257], [7.93, 8.466, 10.644], [1.268, 0.286, 10.883], [4.315, 1.192, 14.494], [9.336, 6.486, 5.972], [7.905, 10.429, 8.276], [3.796, 0.401, 10.353], [2.366, 6.455, 7.166], [0.948, 1.643, 5.922], [5.974, 10.126, 11.73], [6.098, 1.217, 9.697], [7.331, 5.355, 7.036], [2.535, 10.36, 13.061], [8.602, 1.874, 5.448], [3.492, 4.025, 10.204], [1.222, 7.476, 7.711], [6.362, 3.542, 5.388], [3.753, 7.246, 6.812], [2.174, 0.802, 6.602], [5.252, 6.106, 11.391], [5.979, 4.816, 6.317], [10.334, 9.829, 8.196], [5.356, 10.391, 7.487], [4.13, 4.898, 8.914], [1.809, 9.721, 6.574], [3.672, 6.051, 11.803], [2.605, 4.927, 11.305], [3.577, 0.885, 5.781], [9.352, 1.074, 10.182], [6.268, 5.2, 12.225], [1.026, 10.211, 12.436], [8.545, 7.534, 8.167], [7.66, 5.475, 21.013], [4.906, 4.441, 16.948], [2.408, 6.594, 21.309], [2.408, 7.05, 19.142], [0.825, 4.598, 17.82], [9.41, 1.342, 21.311], [1.086, 9.547, 18.043], [7.658, 8.001, 20.821], [7.472, 1.504, 13.615], [4.158, 4.01, 22.409], [4.15, 2.754, 20.826], [5.909, 7.966, 22.772], [2.408, 1.345, 21.311], [2.381, 10.284, 15.666], [5.91, 6.592, 21.304], [4.158, 9.259, 22.407], [2.411, 5.16, 22.839], [8.068, 6.533, 16.919], [0.718, 1.541, 17.162], [0.655, 8.0, 20.823], [7.753, 7.511, 18.656], [2.449, 0.42, 17.557], [0.441, 2.872, 18.676], [5.912, 5.158, 22.833], [0.656, 2.751, 20.828], [3.858, 7.154, 16.801], [4.605, 2.972, 15.516], [5.91, 1.343, 21.309], [9.409, 2.715, 22.781], [2.406, 7.967, 22.779], [5.908, 10.407, 22.836], [2.41, 10.409, 22.837], [4.158, 0.228, 21.017], [7.658, 2.75, 20.825], [5.078, 1.943, 12.091], [7.326, 8.15, 15.531], [9.696, 5.088, 16.714], [10.478, 7.728, 14.581], [4.2, 7.832, 18.638], [4.135, 9.771, 18.142], [5.855, 6.807, 19.193], [0.658, 9.256, 22.408], [7.659, 9.255, 22.406], [9.41, 10.405, 22.837], [8.664, 3.994, 15.044], [6.185, 3.633, 14.36], [5.97, 6.574, 15.053], [9.661, 0.109, 17.387], [9.484, 6.485, 19.191], [7.659, 0.226, 21.019], [0.035, 2.568, 14.221], [5.88, 0.244, 17.256], [9.408, 7.964, 22.775], [0.53, 7.663, 18.51], [9.016, 3.612, 17.918], [7.66, 4.009, 22.406], [5.883, 1.525, 19.094], [9.408, 5.158, 22.835], [3.478, 4.858, 14.888], [0.659, 4.007, 22.412], [2.364, 1.808, 19.146], [5.908, 2.718, 22.777], [9.223, 9.229, 15.551], [0.659, 0.224, 21.018], [0.661, 5.473, 21.019], [2.408, 2.718, 22.783], [9.411, 6.592, 21.306], [4.15, 8.003, 20.823], [9.563, 1.364, 19.182], [4.158, 5.477, 21.018], [7.784, 0.544, 17.613], [0.258, 7.02, 16.584], [4.241, 2.589, 18.87], [4.619, 5.878, 15.977], [0.709, 4.41, 15.007], [7.278, 5.37, 14.065], [6.382, 2.112, 16.281], [9.198, 1.519, 15.47], [7.747, 2.273, 18.781], [4.05, 1.734, 17.061], [0.055, 0.645, 13.35], [9.236, 8.89, 18.418], [2.007, 2.151, 14.518], [6.235, 9.892, 15.349], [8.799, 0.016, 14.019], [5.852, 0.416, 13.654], [6.474, 3.209, 12.317], [7.629, 2.513, 15.082], [8.788, 6.773, 14.386], [6.562, 8.668, 17.448]]}, "structure_after_r2SCAN": {"cell_angstrom": [10.5, 10.5, 28.0], "elements": "O O O O Si O O Si Si Si O O Si O O O O Si Si O O O O O Si Si O Si O O O O O Si Si Si O Si Si Si Si O O O O O O Si O O O O O O O O O O Si Si Si O O Si O O Si O O O Si O O O Hf O O Hf O O O Hf O O Hf O Hf Hf O O O O Hf Hf Hf O O O Hf Hf O O O O O O O Hf Hf Hf Hf O O Hf Hf O O O O Hf O O Hf Hf O Hf O Hf O O O Hf O O O O O O Hf O O O O O Mg Ge O Mg O O Mg O O O O O Mg Mg Mg Ge O O", "tags": "010010111110011101101110100110101000000001110010011010100001000001101110212112121222212221121112211222222211111112221111121121121212121222221211111111111111111111", "positions_angstrom": [[6.782, 2.084, 7.4], [0.384, 8.732, 12.589], [2.41, 1.189, 8.198], [6.141, 0.869, 5.161], [2.864, 0.626, 14.225], [6.708, 7.78, 6.429], [5.662, 7.66, 11.63], [9.292, 2.594, 10.896], [10.543, 5.02, 9.678], [6.806, 8.739, 11.802], [2.081, 4.211, 12.612], [4.824, 8.987, 5.282], [7.979, 6.825, 6.847], [1.64, 6.564, 13.882], [5.153, 5.923, 9.696], [1.352, 5.542, 10.463], [10.348, 5.186, 8.083], [2.412, 0.273, 9.624], [8.6, 7.317, 9.72], [9.706, 1.882, 7.803], [9.927, 2.823, 12.384], [7.598, 8.92, 13.165], [9.379, 6.099, 10.291], [5.014, 4.557, 7.598], [5.186, 0.897, 10.91], [10.426, 5.354, 6.467], [1.465, 5.712, 6.015], [2.014, 5.035, 14.058], [2.258, 9.244, 9.114], [2.702, 5.34, 8.293], [10.326, 3.49, 9.98], [10.083, 3.88, 5.911], [7.839, 3.166, 10.822], [9.359, 0.531, 8.637], [7.016, 2.098, 5.788], [4.957, 0.007, 5.889], [5.346, 5.989, 5.339], [6.513, 0.741, 8.258], [1.21, 9.049, 7.921], [5.143, 7.518, 5.949], [9.977, 2.309, 6.257], [7.899, 8.404, 10.58], [1.266, 0.339, 10.782], [4.415, 1.068, 14.32], [9.336, 6.486, 5.972], [7.905, 10.429, 8.276], [3.83, 0.378, 10.289], [2.366, 6.455, 7.166], [0.948, 1.643, 5.922], [5.998, 10.135, 11.63], [6.111, 1.274, 9.672], [7.331, 5.355, 7.036], [2.612, 10.3, 12.854], [8.602, 1.874, 5.448], [3.511, 3.986, 10.156], [1.222, 7.476, 7.711], [6.362, 3.542, 5.388], [3.753, 7.246, 6.812], [2.174, 0.802, 6.602], [5.252, 6.124, 11.345], [5.979, 4.816, 6.317], [10.334, 9.829, 8.196], [5.356, 10.391, 7.487], [4.13, 4.898, 8.914], [1.809, 9.721, 6.574], [3.69, 5.998, 11.782], [2.627, 4.89, 11.253], [3.577, 0.885, 5.781], [9.346, 1.062, 10.18], [6.334, 5.222, 12.081], [1.08, 10.171, 12.303], [8.545, 7.534, 8.167], [7.741, 5.354, 20.747], [4.999, 4.361, 16.716], [2.489, 6.473, 21.044], [2.496, 6.963, 18.878], [0.924, 4.502, 17.622], [9.491, 1.222, 21.045], [1.146, 9.473, 17.804], [7.739, 7.88, 20.555], [7.549, 1.464, 13.415], [4.239, 3.89, 22.144], [4.231, 2.633, 20.561], [5.989, 7.846, 22.507], [2.489, 1.224, 21.045], [2.445, 10.165, 15.435], [5.991, 6.472, 21.039], [4.238, 9.139, 22.142], [2.492, 5.039, 22.574], [8.114, 6.459, 16.669], [0.791, 1.467, 16.872], [0.736, 7.88, 20.558], [7.821, 7.412, 18.423], [2.519, 0.325, 17.319], [0.538, 2.768, 18.434], [5.992, 5.038, 22.568], [0.737, 2.63, 20.563], [3.945, 7.086, 16.552], [4.646, 2.896, 15.286], [5.99, 1.222, 21.044], [9.49, 2.594, 22.516], [2.487, 7.846, 22.513], [5.989, 10.286, 22.57], [2.49, 10.288, 22.572], [4.239, 0.107, 20.752], [7.739, 2.63, 20.56], [5.082, 1.999, 12.0], [7.388, 8.077, 15.345], [9.764, 5.027, 16.592], [10.529, 7.663, 14.387], [4.292, 7.742, 18.396], [4.19, 9.687, 17.914], [5.926, 6.677, 18.934], [0.739, 9.135, 22.143], [7.74, 9.134, 22.141], [9.49, 10.285, 22.572], [8.747, 3.939, 14.909], [6.265, 3.597, 14.174], [6.042, 6.52, 14.824], [9.722, 0.014, 17.175], [9.566, 6.354, 18.89], [7.74, 0.105, 20.754], [0.138, 2.485, 14.171], [5.947, 0.162, 17.062], [9.489, 7.843, 22.51], [0.615, 7.596, 18.289], [9.091, 3.518, 17.718], [7.741, 3.888, 22.14], [5.945, 1.444, 18.844], [9.489, 5.037, 22.57], [3.548, 4.803, 14.688], [0.74, 3.887, 22.147], [2.432, 1.702, 18.892], [5.988, 2.598, 22.512], [9.3, 9.158, 15.352], [0.74, 0.104, 20.752], [0.742, 5.352, 20.754], [2.488, 2.597, 22.517], [9.492, 6.471, 21.041], [4.231, 7.882, 20.558], [9.654, 1.262, 18.926], [4.239, 5.356, 20.753], [7.846, 0.431, 17.411], [0.321, 6.952, 16.359], [4.316, 2.537, 18.616], [4.71, 5.804, 15.754], [0.797, 4.338, 14.898], [7.394, 5.313, 13.909], [6.429, 2.026, 16.056], [9.224, 1.446, 15.312], [7.827, 2.174, 18.542], [4.092, 1.682, 16.826], [0.154, 0.59, 13.268], [9.306, 8.789, 18.2], [2.147, 2.086, 14.357], [6.333, 9.826, 15.178], [8.86, -0.027, 13.86], [5.973, 0.349, 13.548], [6.527, 3.218, 12.164], [7.693, 2.47, 14.893], [8.855, 6.727, 14.135], [6.603, 8.576, 17.258]]}, "run_times": ["melt and quench of 2 cells with the learned potential PET-MAD, 64 runs (162 atoms): 1,965 to 5,062 s each on 4 vCPUs (AMD EPYC, Intel Xeon).", "r²SCAN relaxation, 128 runs (162 atoms): 95 to 1,274 s each on 16 vCPUs (AMD EPYC, Intel Xeon).", "HSE06 single point, 3 runs (162 atoms): 422 to 584 s each on 16 vCPUs (AMD EPYC)."]}